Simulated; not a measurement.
{"step": "HfCpCl3* → HfCl3* + (Cp)*", "abbreviations": {"Cp": "cyclopentadienyl, C5H5"}, "face": "HfSi(210)", "about": "Part of a network of reactions for the thermal atomic layer deposition of HfSi on itself. The slab was cut from the crystal at rev-vdW-DF2's lattice (a = 6.878, b = 3.778, c = 5.234 Å), and is 6.0 Å thick, with its lowest 42% of atoms held and Si outermost. In rev-vdW-DF2 it had the lowest surface energy of 39 endings of 9 low-index faces that aren't polar, each in its smallest cell, at chemical potentials midway between those of the film's equilibria with its two neighbouring solids. In rev-vdW-DF2's tests of this slab with Cl, CO and an adatom, a finer k-mesh than the energies' moved an energy of adsorption by up to 0.004 eV (0.2%), a wider cell (where the site was the same) by 0.009 eV (0.5%), and more held layers by 0.07 eV (4.1%), where the percentages are of those energies' mean size.", "method": "Plane-wave PAW DFT in our DFT code. rev-vdW-DF2 made the structures and vibrations, from starts that learned potentials proposed, and r²SCAN+rVV10, optB88-vdW and RPBE are single points on those structures. optB88-vdW is close kin to rev-vdW-DF2, so their agreement shows little, and RPBE has no dispersion, so it binds large fragments too weakly. A star marks what is adsorbed. Each fragment is alone in its cell on a clean face, where a film that grows is crowded and rough. Energies are electronic, with no zero-point energy unless they say so. The slab is Hf24Si24, with its lowest 20 atoms held, in a cell of 1.07 nm² by 25 Å, with a dipole correction. Its k-mesh is 2×2 shifted for structures and 3×3 for energies, which are extrapolated from a Gaussian smearing of 0.2 eV. Each energy had a search for lower electronic states. rev-vdW-DF2's also tested for a magnet, and the other methods have spin only where it found one. Wavenumbers are with the slab held still, so by the reduced mass the stretch of a bond to one of its atoms is too low, by up to about half where that atom is much the lighter. Reactants and products are each at their lowest found, and apart, from runs that aren't among those timed here. For a metal complex that any cycle doses, a whole silane, H2, O2, O3 and N2O, that is only among the forms in which it lands from the gas. Free molecules and solids were relaxed in rev-vdW-DF2 too, in cells and meshes of their own, and each method has one cutoff for them and the slab. Atoms count as bonded within 1.22 times the sum of their covalent radii plus 0.1 Å, and hollows of different stacking aren't told apart.", "search": "The learned potential PET-MAD began 32 scans, and refined the lowest, which it also tried at 24 other places. Another learned potential climbed from 32 copies of the lowest tops. DFT tried 1 of the lowest paths, and a lower one may exist. Moves between sites and conformers are taken to be faster than the step. One calculator jumped between all these structures, which is the likely cause of any warning on its trajectory's energy.", "known_errors": ["Against 15 barriers of small molecules on Ru, Rh, Ir and NiAl, derived from measurements (three are those of functionals that match molecular beams, one of them RPBE), the mean absolute error was 0.41 eV (46% of the mean size) in rev-vdW-DF2, 0.50 (55%) in r²SCAN+rVV10, 0.35 (39%) in optB88-vdW and 0.16 (18%) in RPBE. On average rev-vdW-DF2 put the 7 from the gas 0.56 eV (77%) too low, the 5 splittings on the surface 0.29 eV (31%) too low and the 3 recombinations 0.28 eV (22%) too high. In rev-vdW-DF2, 29 differences between them of over 0.2 eV (0.87 on average) were 58% off, and 86% had the right sign. So rev-vdW-DF2 missed our pass mark (0.2 eV and 25%, with differences under 50% off and 85% right in sign). RPBE met it. Trends between faces are barely tested. No measured case had a halogen, a precursor or a large ligand, or was on Mo or a silicide.", "In all 26 whole reactions that were checked against tabulated enthalpies (of metal halides, carbonyls and RuO₄), all four methods put the way from the gaseous precursor to the film too far uphill, by a mean 1.6 to 1.9 eV a molecule (47% to 57% of the mean size). Their spread doesn't show this error, and how it's shared among the steps is unknown.", "A random 162 steps were searched again on PET-MAD alone, about three times as hard and from another seed. In rev-vdW-DF2 its top was over 0.1 eV lower (about 14% of a typical barrier) in 24, and that much higher in 11. Only 10 of the lower ones were converged saddles that lead to the products, and those were at most 0.5 eV lower.", "As a test of the program alone, VASP made r²SCAN+rVV10 single points on the same structures for 1099 steps of smaller fragments without spin. Its barriers differed from our DFT code's by a mean 0.004 eV (0.6% of their mean size), and by at most 0.03."], "outcome": "The top is a saddle that was converged on DFT's forces, with a negative curvature along its mode. DFT relaxations from its two sides gave the structures before and after it. Those could stop at 0.05 eV/Å, so either may be a shelf and no true minimum. It's the highest point of a path of several stages, not all of which DFT followed.", "top_above_the_reactants_eV": {"rev-vdW-DF2": 0.75, "r²SCAN+rVV10": 0.83, "optB88-vdW": 0.71, "RPBE": 0.82, "range": "0.12 eV, 15% of their mean size (0.12 eV without RPBE)"}, "top_above_the_free_molecule_eV": {"rev-vdW-DF2": -1.63, "r²SCAN+rVV10": -1.66, "optB88-vdW": -1.7, "RPBE": 0.35, "range": "2.05 eV, 154% of their mean size (0.07 eV without RPBE)", "signs": "differ, but only by RPBE's"}, "reaction_energy_eV": {"rev-vdW-DF2": -0.05, "r²SCAN+rVV10": -0.01, "optB88-vdW": -0.06, "RPBE": -0.31, "range": "0.30 eV, 279% of their mean size (0.05 eV without RPBE)", "signs": "too near zero to tell"}, "rates": {"about": "By transition-state theory, at kT/h over the highest in free energy of the top and the two sides, with no tunnelling, diffusion or count of equivalent paths. Where two fragments meet, a constant is per site, and is to be multiplied by both coverages. The adsorbate's atoms vibrate harmonically on a rigid slab, with imaginary modes and those under 50 cm⁻¹ raised to that, which understates the entropy of what is loosely bound.", "°C": [200, 300, 400], "forward": {"rev-vdW-DF2_zero_point_change_to_the_top_eV": -0.08, "rev-vdW-DF2_prefactor_over_the_top_at_300_°C_per_s": "1.3e+13", "log10_rate_constant_per_s": {"rev-vdW-DF2": [6.0, 7.3, 8.2], "r²SCAN+rVV10": [5.1, 6.6, 7.6], "optB88-vdW": [6.4, 7.6, 8.5], "RPBE": [5.2, 6.6, 7.6], "range": [1.3, 1.0, 0.9], "range_without_RPBE": [1.3, 1.0, 0.9]}}, "backward": {"rev-vdW-DF2_zero_point_change_to_the_top_eV": -0.06, "rev-vdW-DF2_prefactor_over_the_top_at_300_°C_per_s": "1.5e+12", "log10_rate_constant_per_s": {"rev-vdW-DF2": [4.3, 5.7, 6.7], "r²SCAN+rVV10": [3.8, 5.3, 6.4], "optB88-vdW": [4.6, 6.0, 6.9], "RPBE": [0.8, 2.8, 4.2], "range": [3.8, 3.2, 2.7], "range_without_RPBE": [0.8, 0.7, 0.5]}}, "from_the_gas": {"about": "Of an ideal gas that is trapped at every collision, and then either leaves or takes this step, on 15 sites a nm².", "collisions_per_site_and_s_at_10_Pa": [4300.0, 3900.0, 3600.0], "log10_chance_per_collision": {"rev-vdW-DF2": [0.0, 0.0, 0.0], "r²SCAN+rVV10": [0.0, 0.0, 0.0], "optB88-vdW": [0.0, 0.0, 0.0], "RPBE": [-9.7, -9.0, -8.4], "range": [9.7, 9.0, 8.4], "range_without_RPBE": [0.0, 0.0, 0.0]}}}, "in_rev-vdW-DF2": {"apart": {"HfCpCl3*": "Hf to 3 Hf and 2 Si; Cl to 1 Hf (×3)", "HfCl3*": "Hf to 3 Hf and 2 Si; Cl to 1 Hf (×2)", "(Cp)*": "C to 1 Hf (×5)"}, "along_the_path": {"before": {"eV_against_the_top_on_the_structures_mesh": -0.5, "parting_Hf1–C6_Å": 2.43, "bonded": "Hf to 4 Hf and 2 Si; C to 1 Hf; Cl to 1 Hf (×3)"}, "top": {"eV_against_the_top_on_the_structures_mesh": 0.0, "parting_Hf1–C6_Å": 3.24, "bonded": "Hf to 3 Hf and 2 Si; C to 1 Hf (×2); Cl to 1 Hf (×3)"}, "after": {"eV_against_the_top_on_the_structures_mesh": -0.61, "parting_Hf1–C6_Å": 4.34, "bonded": "Hf to 3 Hf and 2 Si; C to 1 Hf (×5); Cl to 1 Hf (×3)"}}, "at_the_top": {"bonds_to_the_slab_Å": {"Hf1–Si(s)": [2.59, 2.89], "Hf1–Hf(s)": [3.14, 3.34, 3.38], "C2–Hf(s)": [2.51], "C10–Hf(s)": [2.51], "Cl12–Hf(s)": [2.66], "Cl13–Hf(s)": [2.65], "Cl14–Hf(s)": [2.75]}, "own_bonds_Å": {"C2–C4": 1.42, "C4–C6": 1.41, "C6–C8": 1.41, "C2–C10": 1.43, "C8–C10": 1.42, "Hf1–Cl12": 2.47, "Hf1–Cl13": 2.48, "Hf1–Cl14": 2.45}, "bader_charge_e": -0.87, "bader_charges_e": {"Hf1": 1.68, "C2": -0.21, "C4": -0.09, "C6": -0.09, "C8": -0.07, "C10": -0.21, "Cl12": -0.68, "Cl13": -0.67, "Cl14": -0.67}, "work_function_eV": {"clean": 4.4, "with_it": 4.38}, "d_band_centre_of_the_bonded_atoms_when_clean_eV": 1.39, "largest_move_of_a_slab_atom_Å": 0.4, "wavenumbers_cm-1": "81i 50 59 69 83 92 105 125 131 136 147 159 163 177 264 273 282 282 581 586 706 734 754 811 813 829 860 968 992 1021 1044 1110 1225 1328 1330 1396 1412 2961 3112 3120 3127 3135", "structure_Å": "Hf1 0.00 0.00 1.58; C2 -4.53 -2.55 2.27; H3 -5.62 -2.62 2.21; C4 -3.80 -1.35 2.48; H5 -4.21 -0.34 2.46; C6 -2.47 -1.70 2.80; H7 -1.70 -1.01 3.18; C8 -2.34 -3.10 2.71; H9 -1.43 -3.68 2.88; C10 -3.62 -3.64 2.41; H11 -3.89 -4.70 2.47; Cl12 -1.23 2.03 2.27; Cl13 1.27 -2.02 2.27; Cl14 2.04 1.27 2.03; Si(s) -0.35 0.14 -0.98; Hf(s) 2.07 1.29 -0.71; Hf(s) -0.98 2.63 -0.31; Hf(s) 1.46 -1.99 -0.37; Si(s) -1.26 -1.96 -0.13; Hf(s) -3.70 -3.09 -0.03"}}, "run_times": ["a search for a fragment's poses with the learned potential PET-MAD (62 atoms): 663 s on 16 vCPUs (Intel Xeon).", "a search for a step's saddles with the learned potential PET-MAD (62 atoms): 1,302 s on 16 vCPUs (Intel Xeon).", "rev-vdW-DF2 search for a saddle and its ends in our DFT code, with the learned potential PET-MAD choosing the steps, 2 runs (62 atoms): 681 to 1,744 s each on 16 vCPUs (AMD EPYC, Intel Xeon).", "rev-vdW-DF2 relaxation of a slab in our DFT code (48 atoms): 69 s on 16 vCPUs (Intel Xeon).", "rev-vdW-DF2 single point on a slab in our DFT code, with a search for lower electronic states, 3 runs (48 to 62 atoms): 46 to 506 s each on 16 vCPUs (AMD EPYC, Intel Xeon).", "r²SCAN+rVV10 single point on a slab in our DFT code, with a search for lower electronic states, 2 runs (48 to 62 atoms): 94 to 126 s each on 16 vCPUs (AMD EPYC).", "optB88-vdW single point on a slab in our DFT code, with a search for lower electronic states, 2 runs (48 to 62 atoms): 55 to 103 s each on 16 vCPUs (Intel Xeon).", "RPBE single point on a slab in our DFT code, with a search for lower electronic states, 2 runs (48 to 62 atoms): 33 to 39 s each on 16 vCPUs (AMD EPYC).", "searches for saddles and their ends with a learned potential, and not DFT (62 atoms): 30 s on one shared H100.", "rev-vdW-DF2 force constants of an adsorbate by finite differences in our DFT code, 3 runs (62 atoms): 386 to 465 s each on 16 vCPUs (AMD EPYC, Intel Xeon)."]}